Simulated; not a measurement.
{"formula": "MgPd2Ga5", "space_group": "Immm", "property": "Bader charges", "method": {"name": "r²SCAN, with Bader's analysis of the density", "program": "our DFT code", "known_error": "In our tests on over 100 crystals, our DFT code's and VASP's mean charges of an element differed by 0.01 e in the median, and by about 0.3 e at most, in perchlorates, where our DFT code's match a calculation with all the electrons."}, "notes": ["A Bader charge is not an oxidation state: in a salt it's usually smaller, and in an alloy it also counts how the atoms share the space.", "Our own script averages the atoms' charges, and gives any maximum of the density on a bond between two like atoms of a non-metal or metalloid to those atoms.", "Electrons between the atoms, as in an electride, count as an atom's unless the density has a maximum there."], "structure": {"cell": {"a": 3.505, "b": 8.136, "c": 9.487}, "sites": [["Mg", "2a", 0, 0, 0], ["Pd", "4j", 0.5, 0, 0.2368], ["Ga", "2d", 0.5, 0, 0.5], ["Ga", "8l", 0, 0.2044, 0.3557]], "relaxed_in": "r²SCAN", "starting_structure": "a calculated one from the Alexandria database"}, "values": {"mean_charges_e": {"Mg": 1.57, "Pd": -1.19, "Ga": 0.16}, "mean_basin_volumes_Å3": {"Mg": 7.3, "Pd": 22.7, "Ga": 16.5}}, "ground_state": {"method": "r²SCAN", "program": "our DFT code", "energy_above_hull_meV_per_atom": 70, "magnetic_order": "none"}, "run_times": {"this_property": ["Our DFT code, r²SCAN single point with Bader charges (8 atoms, 648 k-points): 33 s on 4 vCPUs (AMD EPYC)."]}}